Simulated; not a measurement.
{"material": "amorphous Si₅₁B₃₄Y₁₅ oxynitride with 51% N", "family": "silicate glasses and oxynitrides", "design": {"base": "Si", "second": "B", "second_percent": 34, "third": "Y", "third_percent": 15, "fourth": null, "fourth_percent": 0, "nitrogen": 51}, "nominal_atomic_percent": {"B": 14.18, "N": 29.74, "O": 28.57, "Si": 21.26, "Y": 6.25}, "method": "The learned potential PET-MAD-S 1.6 cooled 6 melts of about 100 atoms (starting temperature 3900 to 4300 K) at 110 to 120 K/ps, with its pressure corrected to DFT's, to 45% of their starting temperature, and then to 300 K in a few ps. r²SCAN+rVV10 then relaxed each glass's atoms and volume at 0 K. Springs kept the hot anions from pairing. So fast a quench leaves more disorder than a real glass has, and the composition may really crystallise or unmix. VASP then calculated the cells in r²SCAN+rVV10 at one k-point, without spin. A cell counts as relaxed if no force is over 0.15 eV/Å. A learned potential proposes how the ions follow a strain or a field, and directions in which it slides are pinned. That can leave one cell's modulus a fifth too high. The moduli are Voigt's averages, an upper bound. Neighbours are counted within 1.32 times the cation's usual distance to its three nearest anions, and their means are over the cations. The mean bond length averages each kind of bond's median. The formation energy is from the elements' crystals and molecules, whose runs had their own cutoff and k-meshes, with no correction. The electrons' responses are plain r²SCAN's. The spectrum is of independent electrons on a finer mesh, with the empty bands raised by HSE06's shift. Tauc's line is fitted where α is 30,000 to 200,000 per cm, and no gap is given where it ends well below the cells' lowest transitions. The index is at 633 nm, from ε∞ in a finite field, with that spectrum's dispersion.", "check_against_measurements": {"summary": "Against measurements on dense films and bulk glasses of oxides and oxynitrides, this method's mean error, and its root-mean-square error in a change, were: density 1% low and 5% (45 cases); Young's modulus 18% low and 21% (29 cases); index 1% high and 3% (34 cases); dielectric constant κ 3% low and 37% (76 cases); Tauc gap 13% low and 23% (31 cases, and 1 with no value). Over amorphous materials of all sorts, they were 1% high and 2% for 50 bond lengths, and 1% high and 13% for 53 coordination numbers. No formation energy or thermal conductivity was compared.", "properties": {"density": {"bar": "met", "least_change_taken_as_resolved": "12%"}, "Young's modulus": {"bar": "missed, with an error in a change of 21% (23% among films), against a bar of 11% and 64% for predicting no change", "least_change_taken_as_resolved": "26%"}, "refractive index": {"bar": "missed, with an error in a change of 4.1% among films, against a bar of 3.5% and 19% for predicting no change", "least_change_taken_as_resolved": "7%"}, "dielectric constant κ": {"bar": "missed, with an error in a change of 37% (45% among films), against a bar of 15% and 90% for predicting no change", "least_change_taken_as_resolved": "45%"}, "Tauc gap": {"bar": "missed, with an error in a change of 23%, against a bar of 9% and 39% for predicting no change", "least_change_taken_as_resolved": "26%"}, "mean bond length": {"bar": "missed, with an error in a change of 2.7% among films, against a bar of 2% and 22% for predicting no change", "least_change_taken_as_resolved": "4%"}, "mean coordination number": {"bar": "missed, with an error in a change of 13% (15% among films), against a bar of 10% and 69% for predicting no change", "least_change_taken_as_resolved": "17%"}}}, "caution": "Some of these results are doubtful; see the notes after them.", "density_g_per_cm3": {"mean": 3.075, "standard_error": 0.041, "cells": 6}, "youngs_modulus_gpa": {"mean": 128.898, "standard_error": 6.529, "cells": 6}, "refractive_index": {"mean": 1.844, "standard_error": 0.013, "cells": 4}, "static_dielectric_constant": {"mean": 8.177, "standard_error": 0.315, "cells": 4}, "tauc_gap_ev": {"mean": 4.723, "standard_error": 0.092, "cells": 4}, "mean_coordination": {"mean": 4.024, "standard_error": 0.04, "cells": 6}, "mean_bond_length_angstrom": {"mean": 1.792, "standard_error": 0.016, "cells": 6}, "formation_energy_ev_per_atom": {"mean": -1.991, "standard_error": 0.015, "cells": 6}, "reuss_lower_bound_on_youngs_modulus_gpa": 117.501, "neighbours": {"B": {"N": {"number": 2.012, "median_distance_angstrom": 1.455}, "O": {"number": 0.976, "median_distance_angstrom": 1.392}}, "N": {"B": {"number": 0.955, "median_distance_angstrom": 1.455}, "Si": {"number": 1.648, "median_distance_angstrom": 1.731}, "Y": {"number": 0.665, "median_distance_angstrom": 2.395}}, "O": {"B": {"number": 0.483, "median_distance_angstrom": 1.392}, "Si": {"number": 1.273, "median_distance_angstrom": 1.641}, "Y": {"number": 0.715, "median_distance_angstrom": 2.359}}, "Si": {"N": {"number": 2.305, "median_distance_angstrom": 1.731}, "O": {"number": 1.711, "median_distance_angstrom": 1.641}}, "Y": {"N": {"number": 3.132, "median_distance_angstrom": 2.395}, "O": {"number": 3.237, "median_distance_angstrom": 2.359}}}, "spectrum": {"note": "Near and below the gap it includes the defect states that so fast a quench leaves.", "photon_energy_ev": [3.7, 4.2, 4.7, 5.2, 5.7, 6.2, 6.7, 7.2, 7.7], "epsilon_2": [0.0, 0.0, 0.021, 0.132, 0.453, 0.9, 1.412, 1.893, 2.338]}, "notes_on_the_results": {"known_limit": "Over the 6 cells of amorphous Si₅₁B₃₄Y₁₅ oxynitride with 51% N, 5 of the 85 B atoms have only two neighbours. The learned potential's fast quench often leaves such atoms, so boron's coordination here, and the properties that depend on it, needn't be a real glass's.", "remarks": ["HSE06's highest filled and lowest empty levels at Γ, which may be a defect's, lie 4.93, 4.46, 4.52, 4.45 eV apart in the cells. It puts the six levels on each side of the gap 0.96 eV further apart, on average, than r²SCAN does.", "Tauc's line is fitted to the cells' mean r²SCAN spectrum of independent electrons, raised by that much, where α is 30,000 to 200,000 cm⁻¹. α first reaches 10,000 cm⁻¹ at 4.95 eV and 100,000 cm⁻¹ at 6.05 eV.", "The cells' own indices are 1.808, 1.869, 1.844, 1.854, and those cells' mean density is 3.073 g/cm³."]}, "run_times": ["melt and quench on the learned potential PET-MAD-S 1.6 (with VASP's single points, to correct its pressure), 6 runs (98 to 103 atoms): 3,159 to 7,784 s each on 4 vCPUs (AMD EPYC, Intel Xeon).", "r²SCAN+rVV10 relaxation in VASP, 6 runs (98 to 103 atoms): 177 to 1,131 s each on 16 vCPUs (AMD EPYC, Intel Xeon).", "r²SCAN response to a field in VASP, 4 runs (98 to 103 atoms): 744 to 1,619 s each on 16 vCPUs (AMD EPYC, Intel Xeon).", "r²SCAN+rVV10 force constants in VASP, 4 runs (98 to 103 atoms): 338 to 786 s each on 16 vCPUs (AMD EPYC, Intel Xeon).", "r²SCAN+rVV10 elastic constants in VASP, 6 runs (98 to 103 atoms): 555 to 998 s each on 16 vCPUs (AMD EPYC, Intel Xeon).", "HSE06 levels in VASP, 4 runs (98 to 103 atoms): 126 to 215 s each on 16 vCPUs (AMD EPYC, Intel Xeon).", "r²SCAN optical spectrum in VASP, 4 runs (98 to 103 atoms): 472 to 733 s each on 16 vCPUs (AMD EPYC, Intel Xeon)."]}